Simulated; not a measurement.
{"formula": "AuSeO3", "space_group": "P-1", "property": "point defect", "of": {"defect": "O vacancy", "site": ["O", "2i", 0.265, 0.663, 0.4571]}, "method": {"name": "HSE06 supercell at one k-point, with the atoms held where r²SCAN+rVV10 left them after a search in PBEsol, and corrected for its size", "program": "VASP 6.6.1, with our DFT code for the band gap and the permittivities, and pydefect 0.10.1 for the correction", "known_error": "Seven anion vacancies' levels were 0.5 eV from measured ones on average."}, "notes": ["Charges from +2 to −2 were calculated, in a supercell of 60 atoms whose images lie 9.7 Å apart. There, at one mean-value k-point, away from Γ, VASP relaxed 15 defect structures with PBEsol, and then, with r²SCAN+rVV10, the best at each charge that the defect held. A relaxation stops, often at its first step in the second functional, once it is predicted to gain under 4 meV more in the first or 8 meV in the second, and that gain is counted. One that runs out of steps may have up to 50 meV left. The size correction (after Kumagai and Oba) uses a static permittivity of 4.7 to 10.0 by axis. Of three sites it is on the one that is lowest at a charge of 0, by 0.09 and 0.41 eV in PBEsol. Its other charges were started only there, and on another site its levels may differ.", "The remaining notes are on the crystal's structure and ground state.", "In our tests on compounds of Rh, Ir, Pd, Pt or Au with oxygen or a halogen, the gap in r²SCAN+rVV10 was typically 30 to 50% narrower than HSE06's, which may itself be too wide.", "With spin–orbit coupling a gap in r²SCAN+rVV10 is usually too narrow, so it needn't be nearer the real one than the gap without."], "caution": "Some of these results are doubtful; see the notes after them.", "structure": {"cell": {"a": 4.481, "b": 4.754, "c": 7.35, "alpha": 80.81, "beta": 79.92, "gamma": 87.64}, "sites": [["Au", "1a", 0, 0, 0], ["Au", "1b", 0, 0, 0.5], ["Se", "2i", 0.4573, 0.6063, 0.2477], ["O", "2i", 0.1781, 0.6284, 0.1081], ["O", "2i", 0.265, 0.663, 0.4571], ["O", "2i", 0.3893, 0.0554, 0.8208]], "relaxed_in": "r²SCAN+rVV10", "starting_structure": "a calculated one from the Alexandria database"}, "values": {"host_band_gap_eV": 2.28, "stable_charges": [0], "further_charges_may_be_stable": true, "transition_levels": []}, "ground_state": {"method": "r²SCAN+rVV10", "program": "our DFT code", "energy_above_hull_meV_per_atom": 33, "magnetic_order": "none"}, "notes_on_the_results": {"notes": ["VASP then ran HSE06 on one of the defect's structures and on the perfect cell, with the atoms held. Those are the states that were stable in r²SCAN or might become so, and the hybrid hasn't tested any other charge. The valence-band top is the perfect cell's highest level, moved by r²SCAN's step from its k-point to the true top, and the gap of 2.3 eV is HSE06's by our DFT code. These values leave out spin–orbit coupling, which narrows the ground state's gap by 0.14 eV.", "The defect seems to be neutral at every Fermi level, with no level found in the gap. No positive state was found to be stable in the gap. No negative state was found to be stable in the gap.", "Counting from the valence-band top, the study from r²SCAN+rVV10's energies, in the same gap, has no level in the gap.", "At a charge of 0, its nearest Se (at first 1.68 Å away) moves about 0.3 Å inwards, and its nearest Au (at first 1.99 Å away) moves about 0.3 Å inwards.", "The study in r²SCAN has these doubts, which the hybrid hasn't tested. A separate search, for the crystal's doping limits, found this defect lower, with a formation energy at the valence-band top of 2.73 eV at a charge of −1, 4.79 eV at −2 and 7.62 eV at −3, though perhaps on another site. So a stable charge or a level may be missing or wrong here.", "The remaining notes are on the crystal's structure and ground state.", "The crystal's relaxation moved far from the starting structure.", "Learned potentials relaxed some other structures of this formula and put them higher, and DFT didn't calculate them, so one may still be lower."]}, "run_times": {"this_property": ["Our DFT code, r²SCAN single point (10 atoms, 72 k-points): 12 s on 4 vCPUs (AMD EPYC).", "Our DFT code, r²SCAN single point (10 atoms, 280 k-points): 10 s on 16 vCPUs (AMD EPYC).", "Our DFT code, r²SCAN single point with band energies (10 atoms, 72 k-points, bands at 239 k-points): 7 s on 16 vCPUs (AMD EPYC).", "Our DFT code, r²SCAN single point with band energies (10 atoms, 72 k-points, bands at 67 k-points): 24 s on 4 vCPUs (AMD EPYC).", "Our DFT code, HSE06 single point with band energies (10 atoms, 108 k-points, bands at 6 k-points): 2.3 min on 16 vCPUs (AMD EPYC).", "Our DFT code, r²SCAN single point with band energies (10 atoms, 126 k-points, bands at 4 k-points): 14 s on 4 vCPUs (AMD EPYC).", "Our DFT code, r²SCAN DFPT Γ-point phonons, permittivity and Born charges with their ground state (10 atoms, 168 k-points, further k-points of its own for the field's response): 67 s on 16 vCPUs (AMD EPYC).", "pydefect, finite-size charge corrections, 10 runs: 2 to 3 s each on 4 vCPUs (AMD EPYC), summing to 24 s.", "Its runs, timed or not, include those on the perfect crystal, and the semilocal search for the defect's structures."]}}